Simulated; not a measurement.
{"series": "on β-Si₃N₄(0001) with 6.0 NH₂ and 6.0 NH per nm²: a precursor of Sn binds at N–H and loses NMe₂ as HNMe₂", "what_changes": "the rest of the precursor", "about": "These values are gathered from the members' own records, and the series may have further members that aren't given here. A pair of members is compared in the methods that have both. The methods disagree on it if two put it in opposite orders, each by more than any stated margin, and it's otherwise too close to tell if one is within that margin. Signs are counted likewise. A percentage is null where the mean size is within the margin. Agreement between methods doesn't show that they're right.", "quantities": [{"quantity": "the barrier from the lowest earlier minimum on the surface to the saddle, in eV", "methods_and_checks": ["Plane-wave PAW DFT on slabs in VASP 6.6.1, with no zero-point terms. A learned potential proposed the structures, r²SCAN+rVV10 converged them, and any other method is a single point on those. This sort of step missed our check against measurements. Against 4 measured apparent activation energies, of silanes with silica's OH and of water with Al–CH₃, with zero-point terms added, r²SCAN+rVV10 was off by 0.27 eV on average (31% of their mean size), and too low in 2. On the same structures the error was 0.26 eV (30%) in HSE06-D3(BJ), 0.28 eV (33%) in rev-vdW-DF2, 0.48 eV (56%) in RPBE. Of 5 differences over 0.3 eV between those cases, r²SCAN+rVV10 had the right sign in 3, and was off by 0.45 eV (55%) on average. One reference was measured in supercritical CO₂, and one is our slope through two measured rates. No barrier of a metal precursor, or on a nitride, was checked. As a rough test of energies, one molecule's ligand exchanges in r²SCAN+rVV10 released this share of a whole cycle's measured heat, which includes the film's condensation: 72% for Al₂O₃. These checks, and any counts of repeated searches, are from calculations in our DFT code, another code. On our DFT code's structures for 81 cases, VASP's barriers and energies differed from that code's by a mean 0.016 eV in r²SCAN+rVV10 (1.4% of their mean size), by 0.009 eV or less in HSE06-D3(BJ) and RPBE (under 1%), and by 0.031 eV in rev-vdW-DF2 (3%). In the 38 quickest of 64 cases that were repeated whole, r²SCAN+rVV10's values differed by a median 0.013 eV (1%). But three of those searches ended with another path or site, and had values up to fourfold, or 1.5 eV, apart. RPBE has no dispersion term, so can put a state that dispersion binds, as it does a large adsorbed molecule, far too high. The methods' agreement is therefore also counted without it. A value “on a cluster” is a hybrid's on the slab, corrected to the named method on a cluster that is cut from it, and so isn't independent of that hybrid's."], "members": [{"member": "Sn(iPr)(NMe₂)₃", "note": "Its own record lists a doubt.", "r²SCAN+rVV10": 1.07, "HSE06-D3(BJ)": 1.12, "rev-vdW-DF2": 1.08, "RPBE": 1.66, "ωB97M-V on a cluster": 1.19}, {"member": "Sn(tBu)(NMe₂)₃", "note": "Its own record lists a doubt.", "r²SCAN+rVV10": 1.22, "HSE06-D3(BJ)": 1.32, "rev-vdW-DF2": 1.26, "RPBE": 1.98, "ωB97M-V on a cluster": 1.36}, {"member": "SnMe(NMe₂)₃", "r²SCAN+rVV10": 0.77, "HSE06-D3(BJ)": 0.81, "rev-vdW-DF2": 0.79, "RPBE": 1.4, "ωB97M-V on a cluster": 0.92}], "agreement": {"margin": 0.03, "all methods but RPBE and ωB97M-V on a cluster": {"on_each_member's_sign": {"agree": 3, "disagree": 0}, "on_each_pair's_order": {"agree": 3, "disagree": 0}}, "all methods": {"on_each_member's_sign": {"agree": 3, "disagree": 0}, "on_each_pair's_order": {"agree": 3, "disagree": 0}}, "HSE06-D3(BJ) against r²SCAN+rVV10": {"on_each_member's_sign": {"agree": 3, "disagree": 0}, "on_each_pair's_order": {"agree": 3, "disagree": 0}, "mean_difference": 0.0633, "mean_absolute_difference_as_percent_of_the_mean_size": 6.2, "mean_absolute_difference_in_changes_between_members_as_percent_of_their_mean_size": 13.3}, "rev-vdW-DF2 against r²SCAN+rVV10": {"on_each_member's_sign": {"agree": 3, "disagree": 0}, "on_each_pair's_order": {"agree": 3, "disagree": 0}, "mean_difference": 0.0233, "mean_absolute_difference_as_percent_of_the_mean_size": 2.3, "mean_absolute_difference_in_changes_between_members_as_percent_of_their_mean_size": 6.7}, "RPBE against r²SCAN+rVV10": {"on_each_member's_sign": {"agree": 3, "disagree": 0}, "on_each_pair's_order": {"agree": 3, "disagree": 0}, "mean_difference": 0.66, "mean_absolute_difference_as_percent_of_the_mean_size": 64.7, "mean_absolute_difference_in_changes_between_members_as_percent_of_their_mean_size": 37.8}, "ωB97M-V on a cluster against r²SCAN+rVV10": {"on_each_member's_sign": {"agree": 3, "disagree": 0}, "on_each_pair's_order": {"agree": 3, "disagree": 0}, "mean_difference": 0.137, "mean_absolute_difference_as_percent_of_the_mean_size": 13.4, "mean_absolute_difference_in_changes_between_members_as_percent_of_their_mean_size": 6.7}}}, {"quantity": "the largest rise on the whole way from the reactants to the products, any desorption included, in eV", "methods_and_checks": ["Plane-wave PAW DFT on slabs in VASP 6.6.1, with no zero-point terms. A learned potential proposed the structures, r²SCAN+rVV10 converged them, and any other method is a single point on those. This sort of step missed our check against measurements. Against 4 measured apparent activation energies, of silanes with silica's OH and of water with Al–CH₃, with zero-point terms added, r²SCAN+rVV10 was off by 0.27 eV on average (31% of their mean size), and too low in 2. On the same structures the error was 0.26 eV (30%) in HSE06-D3(BJ), 0.28 eV (33%) in rev-vdW-DF2, 0.48 eV (56%) in RPBE. Of 5 differences over 0.3 eV between those cases, r²SCAN+rVV10 had the right sign in 3, and was off by 0.45 eV (55%) on average. One reference was measured in supercritical CO₂, and one is our slope through two measured rates. No barrier of a metal precursor, or on a nitride, was checked. As a rough test of energies, one molecule's ligand exchanges in r²SCAN+rVV10 released this share of a whole cycle's measured heat, which includes the film's condensation: 72% for Al₂O₃. These checks, and any counts of repeated searches, are from calculations in our DFT code, another code. On our DFT code's structures for 81 cases, VASP's barriers and energies differed from that code's by a mean 0.016 eV in r²SCAN+rVV10 (1.4% of their mean size), by 0.009 eV or less in HSE06-D3(BJ) and RPBE (under 1%), and by 0.031 eV in rev-vdW-DF2 (3%). In the 38 quickest of 64 cases that were repeated whole, r²SCAN+rVV10's values differed by a median 0.013 eV (1%). But three of those searches ended with another path or site, and had values up to fourfold, or 1.5 eV, apart. RPBE has no dispersion term, so can put a state that dispersion binds, as it does a large adsorbed molecule, far too high. The methods' agreement is therefore also counted without it. A value “on a cluster” is a hybrid's on the slab, corrected to the named method on a cluster that is cut from it, and so isn't independent of that hybrid's."], "members": [{"member": "Sn(iPr)(NMe₂)₃", "note": "Its own record lists a doubt.", "r²SCAN+rVV10": 1.07, "HSE06-D3(BJ)": 1.12, "rev-vdW-DF2": 1.08, "RPBE": 2.15, "ωB97M-V on a cluster": 1.19}, {"member": "Sn(tBu)(NMe₂)₃", "note": "Its own record lists a doubt.", "r²SCAN+rVV10": 1.22, "HSE06-D3(BJ)": 1.32, "rev-vdW-DF2": 1.26, "RPBE": 2.41, "ωB97M-V on a cluster": 1.36}, {"member": "SnMe(NMe₂)₃", "r²SCAN+rVV10": 0.77, "HSE06-D3(BJ)": 0.81, "rev-vdW-DF2": 0.79, "RPBE": 1.74, "ωB97M-V on a cluster": 0.92}], "agreement": {"margin": 0.03, "all methods but RPBE and ωB97M-V on a cluster": {"on_each_member's_sign": {"agree": 3, "disagree": 0}, "on_each_pair's_order": {"agree": 3, "disagree": 0}}, "all methods": {"on_each_member's_sign": {"agree": 3, "disagree": 0}, "on_each_pair's_order": {"agree": 3, "disagree": 0}}, "HSE06-D3(BJ) against r²SCAN+rVV10": {"on_each_member's_sign": {"agree": 3, "disagree": 0}, "on_each_pair's_order": {"agree": 3, "disagree": 0}, "mean_difference": 0.0633, "mean_absolute_difference_as_percent_of_the_mean_size": 6.2, "mean_absolute_difference_in_changes_between_members_as_percent_of_their_mean_size": 13.3}, "rev-vdW-DF2 against r²SCAN+rVV10": {"on_each_member's_sign": {"agree": 3, "disagree": 0}, "on_each_pair's_order": {"agree": 3, "disagree": 0}, "mean_difference": 0.0233, "mean_absolute_difference_as_percent_of_the_mean_size": 2.3, "mean_absolute_difference_in_changes_between_members_as_percent_of_their_mean_size": 6.7}, "RPBE against r²SCAN+rVV10": {"on_each_member's_sign": {"agree": 3, "disagree": 0}, "on_each_pair's_order": {"agree": 3, "disagree": 0}, "mean_difference": 1.08, "mean_absolute_difference_as_percent_of_the_mean_size": 105.9, "mean_absolute_difference_in_changes_between_members_as_percent_of_their_mean_size": 48.9}, "ωB97M-V on a cluster against r²SCAN+rVV10": {"on_each_member's_sign": {"agree": 3, "disagree": 0}, "on_each_pair's_order": {"agree": 3, "disagree": 0}, "mean_difference": 0.137, "mean_absolute_difference_as_percent_of_the_mean_size": 13.4, "mean_absolute_difference_in_changes_between_members_as_percent_of_their_mean_size": 6.7}}}, {"quantity": "the saddle's energy from the gas, in eV", "methods_and_checks": ["Plane-wave PAW DFT on slabs in VASP 6.6.1, with no zero-point terms. A learned potential proposed the structures, r²SCAN+rVV10 converged them, and any other method is a single point on those. This sort of step missed our check against measurements. Against 4 measured apparent activation energies, of silanes with silica's OH and of water with Al–CH₃, with zero-point terms added, r²SCAN+rVV10 was off by 0.27 eV on average (31% of their mean size), and too low in 2. On the same structures the error was 0.26 eV (30%) in HSE06-D3(BJ), 0.28 eV (33%) in rev-vdW-DF2, 0.48 eV (56%) in RPBE. Of 5 differences over 0.3 eV between those cases, r²SCAN+rVV10 had the right sign in 3, and was off by 0.45 eV (55%) on average. One reference was measured in supercritical CO₂, and one is our slope through two measured rates. No barrier of a metal precursor, or on a nitride, was checked. As a rough test of energies, one molecule's ligand exchanges in r²SCAN+rVV10 released this share of a whole cycle's measured heat, which includes the film's condensation: 72% for Al₂O₃. These checks, and any counts of repeated searches, are from calculations in our DFT code, another code. On our DFT code's structures for 81 cases, VASP's barriers and energies differed from that code's by a mean 0.016 eV in r²SCAN+rVV10 (1.4% of their mean size), by 0.009 eV or less in HSE06-D3(BJ) and RPBE (under 1%), and by 0.031 eV in rev-vdW-DF2 (3%). In the 38 quickest of 64 cases that were repeated whole, r²SCAN+rVV10's values differed by a median 0.013 eV (1%). But three of those searches ended with another path or site, and had values up to fourfold, or 1.5 eV, apart. RPBE has no dispersion term, so can put a state that dispersion binds, as it does a large adsorbed molecule, far too high. The methods' agreement is therefore also counted without it. A value “on a cluster” is a hybrid's on the slab, corrected to the named method on a cluster that is cut from it, and so isn't independent of that hybrid's."], "members": [{"member": "Sn(iPr)(NMe₂)₃", "note": "Its own record lists a doubt.", "r²SCAN+rVV10": 0.13, "HSE06-D3(BJ)": 0.16, "rev-vdW-DF2": 0.25, "RPBE": 2.15, "ωB97M-V on a cluster": 0.25}, {"member": "Sn(tBu)(NMe₂)₃", "note": "Its own record lists a doubt.", "r²SCAN+rVV10": 0.2, "HSE06-D3(BJ)": 0.27, "rev-vdW-DF2": 0.34, "RPBE": 2.41, "ωB97M-V on a cluster": 0.36}, {"member": "SnMe(NMe₂)₃", "r²SCAN+rVV10": 0.02, "HSE06-D3(BJ)": 0.02, "rev-vdW-DF2": 0.12, "RPBE": 1.74, "ωB97M-V on a cluster": 0.14}], "agreement": {"margin": 0.03, "all methods but RPBE and ωB97M-V on a cluster": {"on_each_member's_sign": {"agree": 2, "disagree": 0, "too_close_to_tell": 1}, "on_each_pair's_order": {"agree": 3, "disagree": 0}}, "all methods": {"on_each_member's_sign": {"agree": 2, "disagree": 0, "too_close_to_tell": 1}, "on_each_pair's_order": {"agree": 3, "disagree": 0}}, "HSE06-D3(BJ) against r²SCAN+rVV10": {"on_each_member's_sign": {"agree": 2, "disagree": 0, "too_close_to_tell": 1}, "on_each_pair's_order": {"agree": 3, "disagree": 0}, "mean_difference": 0.0333, "mean_absolute_difference_as_percent_of_the_mean_size": 28.6, "mean_absolute_difference_in_changes_between_members_as_percent_of_their_mean_size": 38.9}, "rev-vdW-DF2 against r²SCAN+rVV10": {"on_each_member's_sign": {"agree": 2, "disagree": 0, "too_close_to_tell": 1}, "on_each_pair's_order": {"agree": 3, "disagree": 0}, "mean_difference": 0.12, "mean_absolute_difference_as_percent_of_the_mean_size": 102.9, "mean_absolute_difference_in_changes_between_members_as_percent_of_their_mean_size": 22.2}, "RPBE against r²SCAN+rVV10": {"on_each_member's_sign": {"agree": 2, "disagree": 0, "too_close_to_tell": 1}, "on_each_pair's_order": {"agree": 3, "disagree": 0}, "mean_difference": 1.98, "mean_absolute_difference_as_percent_of_the_mean_size": 1700.0, "mean_absolute_difference_in_changes_between_members_as_percent_of_their_mean_size": 272.2}, "ωB97M-V on a cluster against r²SCAN+rVV10": {"on_each_member's_sign": {"agree": 2, "disagree": 0, "too_close_to_tell": 1}, "on_each_pair's_order": {"agree": 3, "disagree": 0}, "mean_difference": 0.133, "mean_absolute_difference_as_percent_of_the_mean_size": 114.3, "mean_absolute_difference_in_changes_between_members_as_percent_of_their_mean_size": 22.2}}}, {"quantity": "the adsorption energy, in eV", "methods_and_checks": ["Plane-wave PAW DFT on slabs in VASP 6.6.1, with no zero-point terms. A learned potential proposed the structures, r²SCAN+rVV10 converged them, and any other method is a single point on those. This sort of step missed our check against measurements. Against 4 measured apparent activation energies, of silanes with silica's OH and of water with Al–CH₃, with zero-point terms added, r²SCAN+rVV10 was off by 0.27 eV on average (31% of their mean size), and too low in 2. On the same structures the error was 0.26 eV (30%) in HSE06-D3(BJ), 0.28 eV (33%) in rev-vdW-DF2, 0.48 eV (56%) in RPBE. Of 5 differences over 0.3 eV between those cases, r²SCAN+rVV10 had the right sign in 3, and was off by 0.45 eV (55%) on average. One reference was measured in supercritical CO₂, and one is our slope through two measured rates. No barrier of a metal precursor, or on a nitride, was checked. As a rough test of energies, one molecule's ligand exchanges in r²SCAN+rVV10 released this share of a whole cycle's measured heat, which includes the film's condensation: 72% for Al₂O₃. These checks, and any counts of repeated searches, are from calculations in our DFT code, another code. On our DFT code's structures for 81 cases, VASP's barriers and energies differed from that code's by a mean 0.016 eV in r²SCAN+rVV10 (1.4% of their mean size), by 0.009 eV or less in HSE06-D3(BJ) and RPBE (under 1%), and by 0.031 eV in rev-vdW-DF2 (3%). In the 38 quickest of 64 cases that were repeated whole, r²SCAN+rVV10's values differed by a median 0.013 eV (1%). But three of those searches ended with another path or site, and had values up to fourfold, or 1.5 eV, apart. RPBE has no dispersion term, so can put a state that dispersion binds, as it does a large adsorbed molecule, far too high. The methods' agreement is therefore also counted without it. A value “on a cluster” is a hybrid's on the slab, corrected to the named method on a cluster that is cut from it, and so isn't independent of that hybrid's."], "members": [{"member": "Sn(iPr)(NMe₂)₃", "note": "Its own record lists a doubt.", "r²SCAN+rVV10": -0.94, "HSE06-D3(BJ)": -0.97, "rev-vdW-DF2": -0.83, "RPBE": 0.5, "ωB97M-V on a cluster": -0.94}, {"member": "Sn(tBu)(NMe₂)₃", "note": "Its own record lists a doubt.", "r²SCAN+rVV10": -1.03, "HSE06-D3(BJ)": -1.04, "rev-vdW-DF2": -0.92, "RPBE": 0.43, "ωB97M-V on a cluster": -1.01}, {"member": "SnMe(NMe₂)₃", "r²SCAN+rVV10": -0.75, "HSE06-D3(BJ)": -0.79, "rev-vdW-DF2": -0.67, "RPBE": 0.34, "ωB97M-V on a cluster": -0.78}], "agreement": {"margin": 0.03, "all methods but RPBE and ωB97M-V on a cluster": {"on_each_member's_sign": {"agree": 3, "disagree": 0}, "on_each_pair's_order": {"agree": 3, "disagree": 0}}, "all methods": {"on_each_member's_sign": {"agree": 0, "disagree": 3}, "on_each_pair's_order": {"agree": 1, "disagree": 2}}, "HSE06-D3(BJ) against r²SCAN+rVV10": {"on_each_member's_sign": {"agree": 3, "disagree": 0}, "on_each_pair's_order": {"agree": 3, "disagree": 0}, "mean_difference": -0.0267, "mean_absolute_difference_as_percent_of_the_mean_size": 2.9, "mean_absolute_difference_in_changes_between_members_as_percent_of_their_mean_size": 10.7}, "rev-vdW-DF2 against r²SCAN+rVV10": {"on_each_member's_sign": {"agree": 3, "disagree": 0}, "on_each_pair's_order": {"agree": 3, "disagree": 0}, "mean_difference": 0.1, "mean_absolute_difference_as_percent_of_the_mean_size": 11.0, "mean_absolute_difference_in_changes_between_members_as_percent_of_their_mean_size": 10.7}, "RPBE against r²SCAN+rVV10": {"on_each_member's_sign": {"agree": 0, "disagree": 3}, "on_each_pair's_order": {"agree": 1, "disagree": 2}, "mean_difference": 1.33, "mean_absolute_difference_as_percent_of_the_mean_size": 146.7, "mean_absolute_difference_in_changes_between_members_as_percent_of_their_mean_size": 132.1}, "ωB97M-V on a cluster against r²SCAN+rVV10": {"on_each_member's_sign": {"agree": 3, "disagree": 0}, "on_each_pair's_order": {"agree": 3, "disagree": 0}, "mean_difference": -0.00333, "mean_absolute_difference_as_percent_of_the_mean_size": 1.8, "mean_absolute_difference_in_changes_between_members_as_percent_of_their_mean_size": 17.9}}}, {"quantity": "the reaction energy, in eV", "methods_and_checks": ["Plane-wave PAW DFT on slabs in VASP 6.6.1, with no zero-point terms. A learned potential proposed the structures, r²SCAN+rVV10 converged them, and any other method is a single point on those. This sort of step missed our check against measurements. Against 4 measured apparent activation energies, of silanes with silica's OH and of water with Al–CH₃, with zero-point terms added, r²SCAN+rVV10 was off by 0.27 eV on average (31% of their mean size), and too low in 2. On the same structures the error was 0.26 eV (30%) in HSE06-D3(BJ), 0.28 eV (33%) in rev-vdW-DF2, 0.48 eV (56%) in RPBE. Of 5 differences over 0.3 eV between those cases, r²SCAN+rVV10 had the right sign in 3, and was off by 0.45 eV (55%) on average. One reference was measured in supercritical CO₂, and one is our slope through two measured rates. No barrier of a metal precursor, or on a nitride, was checked. As a rough test of energies, one molecule's ligand exchanges in r²SCAN+rVV10 released this share of a whole cycle's measured heat, which includes the film's condensation: 72% for Al₂O₃. These checks, and any counts of repeated searches, are from calculations in our DFT code, another code. On our DFT code's structures for 81 cases, VASP's barriers and energies differed from that code's by a mean 0.016 eV in r²SCAN+rVV10 (1.4% of their mean size), by 0.009 eV or less in HSE06-D3(BJ) and RPBE (under 1%), and by 0.031 eV in rev-vdW-DF2 (3%). In the 38 quickest of 64 cases that were repeated whole, r²SCAN+rVV10's values differed by a median 0.013 eV (1%). But three of those searches ended with another path or site, and had values up to fourfold, or 1.5 eV, apart. RPBE has no dispersion term, so can put a state that dispersion binds, as it does a large adsorbed molecule, far too high. The methods' agreement is therefore also counted without it. A value “on a cluster” is a hybrid's on the slab, corrected to the named method on a cluster that is cut from it, and so isn't independent of that hybrid's."], "members": [{"member": "Sn(iPr)(NMe₂)₃", "note": "Its own record lists a doubt.", "r²SCAN+rVV10": -0.71, "HSE06-D3(BJ)": -0.84, "rev-vdW-DF2": -0.6, "RPBE": 0.34}, {"member": "Sn(tBu)(NMe₂)₃", "note": "Its own record lists a doubt.", "r²SCAN+rVV10": -0.72, "HSE06-D3(BJ)": -0.85, "rev-vdW-DF2": -0.58, "RPBE": 0.49, "ωB97M-V on a cluster": -0.8}, {"member": "SnMe(NMe₂)₃", "r²SCAN+rVV10": -0.74, "HSE06-D3(BJ)": -0.89, "rev-vdW-DF2": -0.65, "RPBE": 0.09}], "agreement": {"margin": 0.03, "all methods but RPBE and ωB97M-V on a cluster": {"on_each_member's_sign": {"agree": 3, "disagree": 0}, "on_each_pair's_order": {"agree": 0, "disagree": 0, "too_close_to_tell": 3}}, "all methods": {"on_each_member's_sign": {"agree": 0, "disagree": 3}, "on_each_pair's_order": {"agree": 0, "disagree": 0, "too_close_to_tell": 3}}, "HSE06-D3(BJ) against r²SCAN+rVV10": {"on_each_member's_sign": {"agree": 3, "disagree": 0}, "on_each_pair's_order": {"agree": 0, "disagree": 0, "too_close_to_tell": 3}, "mean_difference": -0.137, "mean_absolute_difference_as_percent_of_the_mean_size": 18.9, "mean_absolute_difference_in_changes_between_members_as_percent_of_their_mean_size": null}, "rev-vdW-DF2 against r²SCAN+rVV10": {"on_each_member's_sign": {"agree": 3, "disagree": 0}, "on_each_pair's_order": {"agree": 0, "disagree": 0, "too_close_to_tell": 3}, "mean_difference": 0.113, "mean_absolute_difference_as_percent_of_the_mean_size": 15.7, "mean_absolute_difference_in_changes_between_members_as_percent_of_their_mean_size": null}, "RPBE against r²SCAN+rVV10": {"on_each_member's_sign": {"agree": 0, "disagree": 3}, "on_each_pair's_order": {"agree": 0, "disagree": 0, "too_close_to_tell": 3}, "mean_difference": 1.03, "mean_absolute_difference_as_percent_of_the_mean_size": 142.4, "mean_absolute_difference_in_changes_between_members_as_percent_of_their_mean_size": null}}}]}